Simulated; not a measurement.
{"formula": "GeSi3O8", "space_group": "P3_221", "property": "vacancy", "of": {"defect": "Ge vacancy", "charge": 0}, "method": {"name": "r²SCAN supercell, relaxed in a fixed cell", "program": "dft", "known_error": "In 25 pure metals the vacancy's energy was 0.3 eV from the measured one on average and up to 1.1 eV off, and five vacancies other than O's in compounds with a gap were 0.2 to 1.1 eV too low; no alloy or metallic compound was checked, and of magnetic compounds only two oxides, whose O vacancies were 0.3 and 0.9 eV too high."}, "notes": ["Only the neutral defect was calculated, though in a crystal with a gap a charged one may cost less.", "The remaining notes are on the crystal's structure and ground state.", "The gap in r²SCAN is typically 20 to 30% too narrow, by our tests."], "values": {"formation_energy_with_its_atom_put_in_its_element_eV": null, "element_as": null, "change_of_net_moment_muB": null}, "structure": {"cell": {"a": 9.877, "c": 5.465}, "sites": [["Ge", "3a", 0.2359, 0, "2/3"], ["Si", "3a", 0.7296, 0, "2/3"], ["Si", "6c", 0.232, 0.5026, 0.6811], ["O", "6c", 0.0582, 0.8527, 0.5585], ["O", "6c", 0.0658, 0.3701, 0.5717], ["O", "6c", 0.1408, 0.7072, 0.2306], ["O", "6c", 0.2095, 0.6407, 0.7957]], "relaxed_in": "r²SCAN", "starting_structure": "an ordered model of a disordered alloy, made by putting other elements into a structure from the Materials Project or the Crystallography Open Database and relaxing it with the learned potential PET-OMat"}, "ground_state": {"method": "r²SCAN", "program": "dft", "energy_above_hull_meV_per_atom": 22, "magnetic_order": "none"}, "notes_on_the_results": {"notes": ["Its energy isn't settled. Of the 62 atoms over 5.0 Å away, it moves 4 by more than the 0.5 Å that is allowed. The largest such move is O's 1.00 Å, so the supercell may be too small for it, or the crystal unstable. In a supercell of 108 atoms that repeats every 11.3 Å, the calculation gave 11.09 eV for the vacancy, against Ge (space group Fd-3m). A lone vacancy's energy in this crystal may be very different, so nothing here counts as a value. A learned potential (PET-OMat) gave DFT its first guess. Six further starting structures for DFT had a new bond or two between the vacancy's anions. One of those gave the lowest form."]}, "run_times": {"this_property": ["The learned potential PET-OMat, relaxations of a supercell with a vacancy (107 atoms, 1 defect position): 4.9 min on 16 vCPUs (AMD EPYC).", "r²SCAN relaxation in a fixed cell, 11 runs (2×2×2 k-mesh): from 81 s (107 atoms, 11 steps) to 3.1 min (107 atoms, 23 steps) on 16 vCPUs (AMD EPYC), summing to 22 min.", "r²SCAN single point, 21 runs: from 13 s (36 atoms, 81 k-points) to 1.8 min (107 atoms, 2×2×2 k-mesh, spin-polarised) on 16 vCPUs (AMD EPYC), summing to 21 min.", "r²SCAN single point (36 atoms, 24 k-points): 21 s on 4 vCPUs (AMD EPYC).", "Together these used 13 vCPU-hours.", "Its runs, timed or not, include those on the perfect crystal, but not any shared ones behind its element's energy."]}}